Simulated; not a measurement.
{"formula": "YCoIrGe2", "space_group": "I-4m2", "property": "orbital make-up of the electronic states", "method": {"name": "r²SCAN, with Löwdin's projections of the states", "program": "our DFT code", "known_error": "In our tests on 61 crystals, our DFT code and VASP agreed within 0.05 eV on a centre and 1 point on a share nine times in ten, but another choice of orbitals often changes a share by 10 to 60% of itself, and typically moves a centre by 0.1 eV, or by 0.3 for an early metal's d and 0.7 for a metal's p."}, "notes": ["Our DFT code projects the states on free atoms' orbitals, made orthogonal by Löwdin's method, and our own script averages over energy, so counts and shares are approximate.", "A shell's centre is the mean energy of the middle 80% of its filled states, over all its element's atoms, and its marks are the means around their 10% and 90% points. Its count includes its share of the bonds, so a formally empty shell has one too.", "Energies are from the Fermi level, and states are counted down to −12 eV, or −17 for Y 4d, Ge 4s and Ge 4p. A shell may have gaps between its marks, so its centre is a mean and needn't be a level. Weight in a distant band can pull a mark far out, and the centre too.", "Densities of states are of both spins, and are converged to about 5%, except beside narrow peaks and in dips. Those at the Fermi level are averaged over about 0.1 eV, so beside a steep edge they take in its tail.", "The rest of the states lies in shells that aren't named, such as most elements' outer s, or in no orbital, as between the atoms. Most metals' empty p shells aren't projected on, so their neighbours' counts and shares take in part of that weight.", "The d shell of Y is wide enough to take in part of the neighbours' states, so its weight in the filled states and at the Fermi level can be too high.", "These states are calculated without spin–orbit coupling, which would split Ir 5d.", "The remaining notes are on the crystal's structure and ground state.", "r²SCAN puts the magnetic metals Cr, Fe and Co too low in energy beside many of their compounds, so one that has been made can seem unstable, most of all where that element is among its competing phases."], "caution": "The crystal's structure or ground state is in some doubt; see the notes after the results.", "values": {"filled_shells": {"Y 4d": {"electrons_per_atom": 2.1, "centre_eV": -2.93, "lower_mark_eV": -8.5, "upper_mark_eV": -0.4}, "Co 3d": {"electrons_per_atom": 7.9, "centre_eV": -1.88, "lower_mark_eV": -3.7, "upper_mark_eV": -0.8}, "Ir 5d": {"electrons_per_atom": 8.1, "centre_eV": -3.49, "lower_mark_eV": -5.8, "upper_mark_eV": -1.4}, "Ge 4s": {"electrons_per_atom": 1.3, "centre_eV": -9.89, "lower_mark_eV": -11.5, "upper_mark_eV": -5.0}, "Ge 4p": {"electrons_per_atom": 3.0, "centre_eV": -4.14, "lower_mark_eV": -6.9, "upper_mark_eV": -1.5}}, "states_at_the_fermi_level_per_eV_per_atom": 0.47, "mean_states_per_eV_per_atom_in_ranges_from_the_fermi_level": {"−1.5 to 0 eV": 0.76, "−0.3 to 0 eV": 0.41, "0 to 0.3 eV": 0.46, "0 to 1.5 eV": 0.52}, "shares_at_the_fermi_level_percent": {"Co 3d": 31, "Y 4d": 25, "Ir 5d": 18, "Ge 4p": 18, "Ge 4s": 2, "the rest": 7}, "states_at_the_fermi_level_per_eV_per_atom_of_its_element": {"Y 4d": 0.58, "Co 3d": 0.71, "Ir 5d": 0.42, "Ge 4s": 0.022, "Ge 4p": 0.21}}, "structure": {"cell": {"a": 4.042, "c": 10.228}, "sites": [["Y", "2a", 0, 0, 0], ["Co", "2c", 0, 0.5, 0.25], ["Ir", "2d", 0, 0.5, 0.75], ["Ge", "4e", 0, 0, 0.3767]], "relaxed_in": "r²SCAN", "starting_structure": "a calculated one from the Alexandria database"}, "ground_state": {"method": "r²SCAN", "program": "our DFT code", "energy_above_hull_meV_per_atom": 23, "magnetic_order": "antiferromagnetic"}, "notes_on_the_results": {"notes": ["Within 1.5 eV of the Fermi level the density of states, per eV and atom and averaged over about 0.1 eV, is highest (1.42) at −1.20 eV. Within 1.5 eV of the Fermi level it is lowest (0.32) at the upper end of that range.", "The remaining notes are on the crystal's structure and ground state.", "Only some starts reach its moments, and DFT often gives such a metal moments that the real one lacks, so this one's may not be real."]}, "run_times": {"this_property": ["Our DFT code, r²SCAN single point with density of states (10 atoms, 500 k-points, 2,916-point k-mesh for the density of states, spin-polarised): 2.7 min on 16 vCPUs (AMD EPYC)."]}}